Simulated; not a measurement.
{"formula": "CaLaCuSe3", "space_group": "Cmcm", "property": "infrared spectrum", "method": {"name": "r²SCAN+rVV10, from the harmonic vibrations at Γ and the Born charges, with the response to a field in r²SCAN", "program": "dft", "known_error": "In our tests of r²SCAN on 200 measured infrared and Raman lines of 41 crystals, half of the frequencies were within 1.6% and nine in ten within 7%, soft ones worst, but no intensity was compared with a measurement."}, "notes": ["By symmetry, the optical modes are 5Ag + 4B1g + B2g + 5B3g, seen in Raman spectra alone; 6B1u + 6B2u + 4B3u, seen in infrared spectra alone; and 2Au, seen in neither.", "Only a few kinds of bond are examined in naming a mode's motion, so it may also stretch others.", "The lines are at their harmonic, transverse frequencies. Stability away from Γ wasn't calculated. Intensities are areas, averaged over directions and for a mole of the formula as it's written. A relative one has the largest as 100, and is null where symmetry forbids the line. Brackets give the direction of the field that is absorbed. Only the main shares of the kinetic energy are given.", "The remaining notes are on the crystal's structure and ground state.", "r²SCAN+rVV10 puts Cu's and Ag's filled d levels too high, so such a compound's gap is typically 0.6 to 1.1 eV too narrow, and can close."], "structure": {"cell": {"a": 4.082, "b": 13.043, "c": 11.192}, "sites": [["Ca", "4c", 0, 0.2453, 0.25], ["La", "4a", 0, 0, 0], ["Cu", "4c", 0, 0.5266, 0.25], ["Se", "4c", 0, 0.9143, 0.25], ["Se", "8f", 0, 0.3516, 0.5847]], "relaxed_in": "r²SCAN+rVV10", "starting_structure": "a calculated one from the Alexandria database"}, "values": {"infrared_active_lines": 16, "strongest_line_cm-1": 165, "its_intensity_km_per_mol": 554, "total_intensity_km_per_mol": 1583, "highest_polar_longitudinal_frequency_cm-1": 233, "lines": [{"frequency_cm-1": 50, "symmetry": "B1u (∥ c)", "relative_intensity": 0, "raman_active": false, "kinetic_energy": "La 54%, Se 36%"}, {"frequency_cm-1": 58, "symmetry": "Au", "relative_intensity": null, "raman_active": false, "kinetic_energy": "La 59%, Se 41%"}, {"frequency_cm-1": 63, "symmetry": "B1g", "relative_intensity": null, "raman_active": true, "kinetic_energy": "Cu 55%, Se 38%"}, {"frequency_cm-1": 71, "symmetry": "Ag", "relative_intensity": null, "raman_active": true, "kinetic_energy": "Se 49%, Cu 45%"}, {"frequency_cm-1": 71, "symmetry": "B3g", "relative_intensity": null, "raman_active": true, "kinetic_energy": "Se 55%, Cu 26%, Ca 19%"}, {"frequency_cm-1": 76, "symmetry": "B3u (∥ a)", "relative_intensity": 0, "raman_active": false, "kinetic_energy": "Cu 57%, Se 24%, La 19%"}, {"frequency_cm-1": 86, "symmetry": "B2u (∥ b)", "relative_intensity": 6, "raman_active": false, "kinetic_energy": "Cu 36%, Se 35%, La 27%"}, {"frequency_cm-1": 87, "symmetry": "B1u (∥ c)", "relative_intensity": 10, "raman_active": false, "kinetic_energy": "Se 44%, Cu 30%, La 23%"}, {"frequency_cm-1": 108, "symmetry": "B1g", "relative_intensity": null, "raman_active": true, "kinetic_energy": "Se 42%, Ca 31%, Cu 28%"}, {"frequency_cm-1": 114, "symmetry": "B3g", "relative_intensity": null, "raman_active": true, "kinetic_energy": "Cu 38%, Ca 35%, Se 28%"}, {"frequency_cm-1": 121, "symmetry": "B3u (∥ a)", "relative_intensity": 5, "raman_active": false, "kinetic_energy": "La 34%, Ca 33%, Se 18%"}, {"frequency_cm-1": 124, "symmetry": "B2u (∥ b)", "relative_intensity": 0, "raman_active": false, "kinetic_energy": "La 74%, Se 21%"}, {"frequency_cm-1": 133, "symmetry": "Ag", "relative_intensity": null, "raman_active": true, "kinetic_energy": "Se 46%, Ca 44%"}, {"frequency_cm-1": 133, "symmetry": "B2g", "relative_intensity": null, "raman_active": true, "kinetic_energy": "Se 100%"}, {"frequency_cm-1": 135, "symmetry": "B1u (∥ c)", "relative_intensity": 13, "raman_active": false, "kinetic_energy": "Ca 74%, La 15%"}, {"frequency_cm-1": 140, "symmetry": "B1g", "relative_intensity": null, "raman_active": true, "kinetic_energy": "Se 82%, Cu 17%", "motion": "stretches Cu–Se"}, {"frequency_cm-1": 140, "symmetry": "Au", "relative_intensity": null, "raman_active": false, "kinetic_energy": "Se 59%, La 41%"}, {"frequency_cm-1": 141, "symmetry": "B3u (∥ a)", "relative_intensity": 0, "raman_active": false, "kinetic_energy": "Se 75%", "motion": "stretches Cu–Se"}, {"frequency_cm-1": 148, "symmetry": "B2u (∥ b)", "relative_intensity": 11, "raman_active": false, "kinetic_energy": "Se 49%, Ca 38%"}, {"frequency_cm-1": 151, "symmetry": "B1u (∥ c)", "relative_intensity": 69, "raman_active": false, "kinetic_energy": "Se 50%, La 30%, Cu 18%"}, {"frequency_cm-1": 154, "symmetry": "B3g", "relative_intensity": null, "raman_active": true, "kinetic_energy": "Se 92%"}, {"frequency_cm-1": 163, "symmetry": "B1u (∥ c)", "relative_intensity": 1, "raman_active": false, "kinetic_energy": "Se 67%, La 26%"}, {"frequency_cm-1": 164, "symmetry": "B1g", "relative_intensity": null, "raman_active": true, "kinetic_energy": "Ca 61%, Se 39%"}, {"frequency_cm-1": 165, "symmetry": "B3u (∥ a)", "relative_intensity": 100, "raman_active": false, "kinetic_energy": "Ca 56%, Se 34%"}, {"frequency_cm-1": 165, "symmetry": "B2u (∥ b)", "relative_intensity": 58, "raman_active": false, "kinetic_energy": "Se 53%, Ca 28%"}, {"frequency_cm-1": 166, "symmetry": "Ag", "relative_intensity": null, "raman_active": true, "kinetic_energy": "Se 52%, Ca 34%", "motion": "stretches Cu–Se"}, {"frequency_cm-1": 175, "symmetry": "Ag", "relative_intensity": null, "raman_active": true, "kinetic_energy": "Se 88%"}, {"frequency_cm-1": 182, "symmetry": "B1u (∥ c)", "relative_intensity": 2, "raman_active": false, "kinetic_energy": "Se 46%, Cu 31%, La 22%", "motion": "stretches Cu–Se"}, {"frequency_cm-1": 182, "symmetry": "B3g", "relative_intensity": null, "raman_active": true, "kinetic_energy": "Se 77%, Cu 16%"}, {"frequency_cm-1": 188, "symmetry": "Ag", "relative_intensity": null, "raman_active": true, "kinetic_energy": "Se 65%, Cu 29%", "motion": "stretches Cu–Se"}, {"frequency_cm-1": 190, "symmetry": "B2u (∥ b)", "relative_intensity": 0, "raman_active": false, "kinetic_energy": "Se 38%, Cu 30%, Ca 23%", "motion": "stretches Cu–Se"}, {"frequency_cm-1": 192, "symmetry": "B3g", "relative_intensity": null, "raman_active": true, "kinetic_energy": "Se 48%, Ca 32%, Cu 20%", "motion": "stretches Cu–Se"}, {"frequency_cm-1": 197, "symmetry": "B2u (∥ b)", "relative_intensity": 9, "raman_active": false, "kinetic_energy": "Se 55%, La 44%"}]}, "ground_state": {"method": "r²SCAN+rVV10", "program": "dft", "energy_above_hull_meV_per_atom": 53, "magnetic_order": "none"}, "notes_on_the_results": {"notes": ["The Born charges, as means over directions and each element's atoms, are 2.80 for Ca, 3.91 for La, 0.39 for Cu and −2.37 for Se. A line's dipole needn't follow from the mean Born charges, since their principal values run from 2.51 to 4.93 for La and from −2.90 to −1.63 for Se."]}, "run_times": {"this_property": ["r²SCAN+rVV10 finite-difference Γ-point phonons with their ground state (12 atoms, 81 k-points): 49 s on 16 vCPUs (AMD EPYC).", "r²SCAN DFPT permittivity and Born charges with their ground state (12 atoms, 81 k-points, further k-points of its own for the field's response): 53 s on 16 vCPUs (AMD EPYC).", "Together these used 27 vCPU-minutes."]}}